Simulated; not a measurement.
{"formula": "MnAlGe", "space_group": "Pnma", "property": "phonon spectrum", "method": {"name": "harmonic phonons by finite displacements in r²SCAN", "program": "The DFT code for the forces and phonopy 4.13 for the interpolation, with our own scripts for the force constants and sums", "known_error": "In our tests on crystals that r²SCAN makes magnetic metals, the highest optical frequency at Γ, without any longitudinal shift, was typically 4% from the measured one and at worst 19% (12 crystals), but it gave a stable ferromagnet (hcp Co) a large imaginary mode in two programs."}, "notes": ["The force constants are from frozen waves at 8 distinct wavevectors, on a superlattice that is at least 7 Å across.", "The electrons are smeared by 0.15 eV, which weakens any anomaly that comes from the Fermi surface.", "On a superlattice under 10 Å across the displacements may be off by 5% or more, since it has few of the long waves on which they rest.", "The sums over the modes are given whether or not the crystal survives to each temperature, and leave out anharmonicity, thermal expansion, the electrons' part and the spins' part.", "The k-points can move a metal's low modes far: in our tests a denser mesh raised one by half in one metal, and made a large imaginary one real in another.", "An instability that the Fermi surface causes between the calculated wavevectors could be missed, as could a weak one to a uniform strain.", "The Debye temperature is that of a Debye spectrum with the same mean frequency, and can lie far from the usual one, which rests on the sound waves.", "The dispersion's lines are in the reciprocal axes of the conventional cell, and run from Γ up to the wave that doubles the primitive cell. A point with * is interpolated, which is least sure for the lowest branches, and can make a real mode imaginary. On a superlattice under 10 Å across, a low mode with * can be off by half or more, as one was in our test of HfVGe.", "Wavevectors q are in the reciprocal axes of the conventional cell.", "The remaining notes are on the crystal's structure and ground state.", "r²SCAN can give a metal moments that are too large, or that the real one lacks, and can choose the wrong order.", "r²SCAN's large moments on Mn made several metals' volumes over 5% too large in our tests."], "caution": "The crystal's structure or ground state is in some doubt; see the notes after the results.", "values": {"has_imaginary_modes": false, "highest_frequency_cm-1": 343, "optical_frequencies_at_gamma_cm-1": [104, 105, 119, 121, 126, 128, 142, 144, 149, 160, 171, 174, 184, 185, 193, 203, 204, 204, 205, 205, 212, 222, 231, 235, 247, 247, 266, 274, 300, 300, 312, 328, 334], "frequencies_at_zone_boundary_cm-1": {"q = (0, 0, 1/2)": [69, 69, 75, 75, 93, 93, 123, 123, 133, 133, 147, 147, 162, 162, 172, 172, 195, 195, 199, 199, 205, 205, 213, 213, 233, 233, 241, 241, 259, 259, 288, 288, 307, 307, 333, 333], "q = (1/2, 0, 1/2)": [83, 83, 88, 88, 106, 106, 112, 112, 141, 141, 150, 150, 168, 168, 169, 169, 186, 186, 199, 199, 204, 204, 205, 205, 234, 234, 248, 248, 252, 252, 294, 294, 306, 306, 334, 334], "q = (1/2, 0, 0)": [93, 93, 94, 94, 99, 99, 123, 123, 127, 127, 143, 143, 161, 161, 174, 174, 175, 175, 203, 203, 207, 207, 210, 210, 237, 237, 249, 249, 253, 253, 282, 282, 306, 306, 337, 337], "q = (0, 1/2, 0)": [97, 97, 110, 110, 116, 116, 126, 126, 129, 129, 144, 144, 161, 161, 172, 172, 173, 173, 175, 175, 197, 197, 209, 209, 214, 214, 243, 243, 278, 278, 285, 285, 332, 332, 335, 335], "q = (0, 1/2, 1/2)": [104, 104, 114, 114, 115, 115, 117, 117, 132, 132, 140, 140, 150, 150, 167, 167, 174, 174, 186, 186, 193, 193, 205, 205, 225, 225, 235, 235, 281, 281, 284, 284, 326, 326, 343, 343], "q = (1/2, 1/2, 1/2)": [110, 110, 110, 110, 122, 122, 122, 122, 144, 144, 144, 144, 153, 153, 153, 153, 184, 184, 184, 184, 197, 197, 197, 197, 231, 231, 231, 231, 285, 285, 285, 285, 334, 334, 334, 334], "q = (1/2, 1/2, 0)": [115, 115, 115, 115, 120, 120, 120, 120, 137, 137, 137, 137, 155, 155, 155, 155, 176, 176, 176, 176, 203, 203, 203, 203, 231, 231, 231, 231, 284, 284, 284, 284, 333, 333, 333, 333]}, "dispersion_cm-1": {"(ζ, 0, 0)": {"ζ = 0": [0, 0, 0, 104, 105, 119, 121, 126, 128, 142, 144, 149, 160, 171, 174, 184, 185, 193, 203, 204, 204, 205, 205, 212, 222, 231, 235, 247, 247, 266, 274, 300, 301, 312, 328, 334], "ζ = 1/4*": [48, 52, 68, 99, 102, 116, 126, 127, 133, 133, 142, 151, 161, 162, 175, 177, 182, 185, 194, 203, 205, 207, 208, 208, 235, 237, 238, 247, 249, 261, 275, 293, 301, 310, 333, 335], "ζ = 1/2": [93, 93, 94, 94, 99, 99, 123, 123, 127, 127, 143, 143, 161, 161, 174, 174, 175, 175, 203, 203, 207, 207, 210, 210, 237, 237, 249, 249, 253, 253, 282, 282, 306, 306, 337, 337]}, "(0, ζ, 0)": {"ζ = 0": [0, 0, 0, 104, 105, 119, 121, 126, 128, 142, 144, 149, 160, 171, 174, 184, 185, 193, 203, 204, 204, 205, 205, 212, 222, 231, 235, 247, 247, 266, 274, 300, 301, 312, 328, 334], "ζ = 1/4*": [71, 78, 102, 105, 110, 113, 118, 120, 127, 132, 144, 147, 161, 162, 166, 171, 176, 180, 186, 189, 192, 198, 208, 214, 229, 238, 238, 242, 268, 274, 279, 291, 313, 321, 326, 341], "ζ = 1/2": [97, 97, 110, 110, 116, 116, 126, 126, 129, 129, 144, 144, 161, 161, 172, 172, 173, 173, 175, 175, 197, 197, 209, 209, 214, 214, 243, 243, 278, 278, 285, 285, 332, 332, 335, 335]}, "(0, 0, ζ)": {"ζ = 0": [0, 0, 0, 104, 105, 119, 121, 126, 128, 142, 144, 149, 160, 171, 174, 184, 185, 193, 203, 204, 204, 205, 205, 212, 222, 231, 235, 247, 247, 266, 274, 300, 301, 312, 328, 334], "ζ = 1/4*": [38, 39, 49, 90, 105, 114, 121, 126, 129, 140, 140, 149, 162, 167, 171, 176, 189, 195, 201, 202, 204, 205, 208, 213, 224, 237, 238, 243, 251, 264, 278, 297, 302, 311, 330, 334], "ζ = 1/2": [69, 69, 75, 75, 93, 93, 123, 123, 133, 133, 147, 147, 162, 162, 172, 172, 195, 195, 199, 199, 205, 205, 213, 213, 233, 233, 241, 241, 259, 259, 288, 288, 307, 307, 333, 333]}}, "density_of_states": {"bin_width_cm-1": 20, "percent_of_modes": [0, 0, 1, 2, 5, 10, 9, 10, 11, 10, 10, 7, 5, 4, 6, 3, 8, 1]}, "mean_frequency_cm-1": 193, "mean_frequency_by_element_cm-1": {"Mn": 181, "Al": 250, "Ge": 149}, "debye_temperature_of_the_mean_frequency_K": 371, "widest_gap_cm-1": 0, "zero_point_energy_meV_per_atom": 35.9, "vibrational_free_energy_meV_per_atom": {"50 K": 36, "100 K": 33, "200 K": 18, "298 K": -8, "600 K": -130, "1000 K": -350}, "vibrational_entropy_J_per_K_mol_atoms": {"50 K": 1.9, "100 K": 8.4, "200 K": 20.8, "298 K": 29.6, "600 K": 46.3, "1000 K": 58.9}, "isochoric_heat_capacity_J_per_K_mol_atoms": {"50 K": 5.1, "100 K": 14.0, "200 K": 21.0, "298 K": 23.0, "600 K": 24.4, "1000 K": 24.8}, "isochoric_specific_heat_at_298_K_J_per_g_K": 0.447, "mean_on_site_force_constant_N_per_m": {"Mn": 113, "Al": 108, "Ge": 108}, "rms_displacement_along_one_axis_at_298_K_Å": {"Mn": 0.078, "Al": 0.089, "Ge": 0.083}, "rms_displacement_along_one_axis_at_0_K_Å": {"Mn": 0.043, "Al": 0.054, "Ge": 0.042}, "rms_displacement_by_axis_at_298_K_Å": {"Mn": {"a": 0.08, "b": 0.078, "c": 0.076}, "Al": {"a": 0.093, "b": 0.091, "c": 0.083}, "Ge": {"a": 0.085, "b": 0.081, "c": 0.084}}}, "structure": {"cell": {"a": 5.808, "b": 3.643, "c": 8.214}, "sites": [["Mn", "4c", 0.1203, 0.25, 0.2448], ["Al", "4c", 0.1298, 0.25, 0.5813], ["Ge", "4c", 0.1421, 0.25, 0.9018]], "relaxed_in": "r²SCAN", "starting_structure": "a calculated one from the Alexandria database"}, "ground_state": {"method": "r²SCAN", "program": "dft", "energy_above_hull_meV_per_atom": 136, "magnetic_order": "antiferromagnetic"}, "notes_on_the_results": {"notes": ["The zone's boundary is listed only where a wave doubles the cell. The softest mode there has 60% of its kinetic energy on Ge, 23% on Mn and 17% on Al, and moves the atoms mostly along a. Ge moves furthest.", "The spectrum has no gap wider than 6 cm⁻¹.", "The forces are those of its calculated antiferromagnetic order at 0 K.", "The remaining notes are on the crystal's structure and ground state.", "Another structure of this formula, a measured one (COD 9008318) in space group P4/nmm, lies 117 meV per atom below the crystal."]}, "run_times": {"this_property": ["r²SCAN single point, 51 runs (spin-polarised): from 36 s (12 atoms, 384 k-points) to 2.3 min (24 atoms, 192 k-points) on 16 vCPUs, summing to 85 min.", "phonopy, phonon spectrum and thermal properties from given force constants (12 atoms): 2 s on 4 vCPUs (AMD EPYC).", "phonopy, phonon density of states from given force constants (12 atoms): 2 s on 4 vCPUs (AMD EPYC).", "phonopy, phonon dispersion from given force constants (12 atoms): 2 s on 4 vCPUs (AMD EPYC).", "Together these used 23 vCPU-hours."]}}